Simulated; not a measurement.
{"formula": "Ag3TaO4", "space_group": "C2/c", "property": "spin–orbit splittings at the band edges", "method": {"name": "r²SCAN with spin–orbit coupling", "program": "dft", "known_error": "In our tests on 11 semiconductors with no atom heavier than tellurium, r²SCAN's split-off energies were typically 5% under the measured ones (in Carrier and Wei, arXiv:cond-mat/0403409), while its gaps are usually too narrow, and its spin splittings have had only one test against measurement (Sakano et al., arXiv:1205.3005)."}, "notes": ["The bands, and so the gap, were made self-consistent with spin–orbit coupling, with no atom moved.", "The crystal has an inversion, which with time reversal keeps every level twofold, so no band's spins are split.", "Coordinates of k are in the reciprocal axes of the conventional cell.", "The remaining notes are on the crystal's structure and ground state.", "r²SCAN puts Cu's and Ag's filled d levels too high, so such a compound's gap is typically 0.8 to 1.5 eV too narrow, and can close."], "structure": {"cell": {"a": 10.091, "b": 5.103, "c": 10.666, "beta": 115.65}, "sites": [["Ag", "4a", 0, 0, 0], ["Ag", "8f", 0.2304, 0.4526, 0.0875], ["Ta", "4e", 0, 0.5198, 0.25], ["O", "8f", 0.0866, 0.3093, 0.4085], ["O", "8f", 0.1389, 0.2704, 0.7289]], "relaxed_in": "r²SCAN", "starting_structure": "a calculated one from the Open Quantum Materials Database"}, "values": {"r²SCAN_gap_without_the_coupling_eV": 1.1, "r²SCAN_gap_with_the_coupling_eV": 1.09, "valence_top_at": "near k = (0.99, 0.11, 0.01)", "conduction_bottom_at": "Γ", "valence_spin_splitting_meV": 0, "valence_spin_splitting_coefficient_α_eV_Å": 0, "conduction_spin_splitting_meV": 0, "conduction_spin_splitting_coefficient_α_eV_Å": 0}, "ground_state": {"method": "r²SCAN", "program": "dft", "energy_above_hull_meV_per_atom": 88, "magnetic_order": "none"}, "notes_on_the_results": {"notes": ["Without the coupling, neither edge is a threefold level that lies clear of the other bands, so no split-off energy is given."]}, "run_times": {"this_property": ["r²SCAN+SOC single point with band energies (16 atoms, 50 k-points, with a search for the band edges over many further k-points): 16 s on 16 vCPUs (AMD EPYC)."]}}